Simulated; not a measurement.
{"formula": "CsN3", "space_group": "I4/mcm", "property": "lattice thermal conductivity", "of": {"temperature_K": 300}, "method": {"name": "the phonons' Boltzmann equation with three-phonon, four-phonon and isotope scattering, and wave-like tunnelling between branches, on forces from r²SCAN", "program": "The DFT code, phono3py 4.13 and FourPhonon 1.3, with our own scripts for the force constants", "known_error": "In our tests near 300 K, some in PBEsol, crystals that were too anharmonic for this method or had imaginary modes came out at 0.3 to 4 times the measured value."}, "notes": ["Wavevectors q are in the reciprocal axes of the conventional cell.", "The remaining notes are on the crystal's structure and ground state.", "r²SCAN makes azides too stable beside N₂. So an azide can seem stable though the real one would release energy by giving off N₂.", "The gap in r²SCAN is typically 20 to 30% too narrow, by our tests."], "caution": "Some of these results are doubtful; see the notes after them.", "values": {"conductivity_W_per_m_K": null}, "structure": {"cell": {"a": 6.573, "c": 8.089}, "sites": [["Cs", "4a", 0, 0, 0.25], ["N", "4d", 0, 0.5, 0], ["N", "8h", 0.1267, 0.6267, 0]], "relaxed_in": "r²SCAN", "starting_structure": "a measured one from the Crystallography Open Database"}, "ground_state": {"method": "r²SCAN", "program": "dft", "energy_above_hull_meV_per_atom": 0, "magnetic_order": "none"}, "notes_on_the_results": {"notes": ["The conductivity isn't settled, since at 300 K the calculated widths of its phonons are on average 58.5% of their frequencies, counting none as over 100%, and we trust this perturbation theory only up to 8%. Without four-phonon scattering, whose calculated rates are unsure once they are so high, the mean width would be 10.8%. The fitted force constants give no imaginary phonon.", "The solution itself came to 1.53 W/(m K), as a mean over directions. That and the figures below may be far off, and count as no values. In our tests, crystals that were too anharmonic mostly came out at 0.4 to 0.9 times their measured conductivities, but CuI at 4 times. The force constants were fitted to the forces in 90 randomly displaced supercells, with Born charges found by perturbation theory with r²SCAN.", "By direction, the solution came to 2.21 W/(m K) in the plane of a and b, and 0.16 along c.", "The heat capacity is 1.40 MJ/(m³ K). In displacements as large as classical thermal motion's, the cubic forces are 20% of the harmonic ones. The strongest bonds set that figure, which says little of a loosely held atom. Over all the modes, most of which carry little heat, the phonons' widths are on average 58.5% of their frequencies, and would be 10.8% without four-phonon scattering. Four-phonon collisions make 73% of the scattering of those that carry the heat.", "Half of the heat is carried by phonons below 34 cm⁻¹, and nine tenths below 73, in a spectrum that reaches 2136 and whose widest gap runs from 1360 to 2084. Half is carried by free paths of over 1.4 nm, in modes that hold 1.1% of the heat capacity. Half is carried by phonons that are faster than 1.4 km/s, and half by those that live longer than 0.99 ps. These medians follow whichever modes still carry the heat, so more scattering can raise them. Those figures are of the mean over directions. In the worst one, half of the heat is carried by modes that hold 0.59% of the heat capacity, and the carriers' velocities have a median component that way of 1.2 km/s, and their lifetimes a median of 0.93 ps. In the best, those are 0.60%, 1.2 km/s and 1.0 ps.", "By frequency, 26% of the heat is carried below 20 cm⁻¹, and from there, in steps of 10 cm⁻¹, the shares are 19, 12, 7, 10, 13, 6 and 3%, with 5% above 90. By branch, counted from the lowest at each wavevector, the first 6 carry 11, 18, 30, 3, 18 and 13%, and the other 18 together 7%.", "These are the 8 modes with the largest shares of the heat on this mesh of 1,458 wavevectors, each with its number of equivalent wavevectors, its frequency, speed and lifetime, and their joint share: branch 3 at q = (1/9, 0, 0), ×4, 16 cm⁻¹, 2.8 km/s, 6.1 ps, 6.7%; branch 3 at q = (1/9, 1/9, 0), ×4, 23 cm⁻¹, 2.9 km/s, 5.3 ps, 5.0%; branch 3 at q = (1/9, 0, 1/9), ×8, 20 cm⁻¹, 2.7 km/s, 2.2 ps, 3.5%; branch 3 at q = (0, 0, 1/9), ×2, 13 cm⁻¹, 2.9 km/s, 8.1 ps, 3.5%; branch 3 at q = (1/9, 1/9, 1/9), ×8, 26 cm⁻¹, 2.7 km/s, 1.6 ps, 2.4%; branch 2 at q = (1/9, 1/9, 2/9), ×8, 18 cm⁻¹, 1.4 km/s, 5.3 ps, 1.8%; branch 2 at q = (1/9, 0, 1/9), ×8, 11 cm⁻¹, 1.5 km/s, 3.5 ps, 1.7%; branch 3 at q = (0, 0, 2/9), ×2, 26 cm⁻¹, 2.8 km/s, 5.0 ps, 1.7%. The modes nearest Γ also stand for the longer waves that the mesh misses, so their shares, and those of the lowest frequencies, depend on the mesh. The four-phonon rates are sampled at random, so the lifetime and share of a mode that is scattered mostly that way can be far off.", "It would be 36% higher without four-phonon scattering, the same with one isotope of each element, and the same by relaxation times. Tunnelling between modes gives 94% of it, or 1.4 W/(m K), which is left out of the shares of the heat above. In grains of 100 nm, whose walls scatter every phonon, it is 1.52 W/(m K), or 99% as much. Of the heat in those grains, tunnelling aside, half is carried below 36 cm⁻¹ and nine tenths below 74, and the lowest three branches carry 57%. With the bulk crystal's tunnelling, the conductivity within such a grain is 2.20 W/(m K) along a, 2.20 along b and 0.16 along c. Tunnelling isn't calculated again for the mean values without four-phonon scattering, with one isotope of each element and in grains, but is held at 1.4 W/(m K).", "By the fitted force constants, the lowest optical mode at Γ is 47 cm⁻¹, moving the atoms mostly perpendicular to c, with 91% of its kinetic energy on Cs; and the lowest mode of the waves that double the cell, at q = (1/2, 1/2, 0), is 34 cm⁻¹, moving the atoms mostly perpendicular to c, with 94% of its kinetic energy on Cs. Under 40 cm⁻¹ the fit can be off by tens of cm⁻¹, and can hide a weak instability.", "At 300 K its phonons are strongly damped. Heat then also shifts their frequencies, which is left out, and can change the value by a third or more. The widths and the four-phonon share may be too high, and the conductivity too low, since the crystal has stiff bonds, with phonons up to 2136 cm⁻¹, and where such bonds swing, as in a molecular ion, this method can overstate four-phonon scattering.", "A separate calculation of its harmonic spectrum, by frozen waves, found no imaginary mode at its own wavevectors."]}, "run_times": {"this_property": ["Drawing of randomly displaced supercells: 1 s on 4 vCPUs (AMD EPYC).", "r²SCAN single point, 78 runs: from 8 s (32 atoms, 4 k-points) to 19 s (40 atoms, 4 k-points) on 4 vCPUs (AMD EPYC), summing to 18 min.", "r²SCAN single point, 16 runs (40 atoms): from 8 s to 16 s (both of those: 2×2×2 k-mesh) on 16 vCPUs (AMD EPYC), summing to 2.6 min.", "r²SCAN DFPT permittivity and Born charges with their ground state (8 atoms, 75 k-points, further k-points of its own for the field's response): 12 s on 4 vCPUs (Intel Xeon Platinum 8488C).", "phono3py and FourPhonon, phonon Boltzmann transport with three-phonon scattering and randomly sampled four-phonon processes, after a fit of force constants to given forces (8 atoms, 1,458 three-phonon q-points): 3.1 min on 16 vCPUs (Intel Xeon).", "Together these used 2.7 vCPU-hours."]}}